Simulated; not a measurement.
{"material": "HfSi", "space_group": "Pnma (62)", "method": "Plane-wave PAW DFT in our DFT code, on a perfect, fully ordered crystal, which may really be disordered, or stable only at another pressure or temperature. The main method, r²SCAN, relaxed it at 0 K within its space group, and searched its primitive cell for a lower electronic or magnetic state. Its Fermi surface is in r²SCAN, PBEsol, LAK (the meta-GGA of Lebeda, Aschebrock and Kümmel), HSE06 and r²SCAN with spin–orbit coupling, all from that structure and any moments, with no further search. Spin–orbit coupling is left out unless it's named. The interpolated bands were cut into sheets at a row of energies, for a thermal mean at 295 K, and Chambers's formula was summed over the electrons' semiclassical orbits on them, without magnetic breakdown. Except in any section on phonons, the scattering isn't calculated. Every state is assumed to have either the same mean free path λ or the same relaxation time, whose size then cancels from the weak-field Hall coefficient.", "definitions": "The Hall tensor R is that of E = (R B) × J, and is negative for electrons. Its mean is a third of its trace. The Hall density is 1/|eR|, from that mean, and counts the carriers only for a single round pocket. ρλ is the resistivity times an equal path, and its mean is that of the mean conductivity. The Hall mobility is the size of the mean R over the mean resistivity, so in an anisotropic metal it mixes directions. It's left out where the anisotropy is extreme, or puts it above the mobility for every choice of axes. The ballistic conductance is per area of the named plane. x lies along a, y in the plane of a and b, and z at right angles to both.", "tests": "Our tests, as shares of a Hall tensor's largest component (or of 0.5e-10 m³/C, if that is more), for assumed scattering: in the main method, finer meshes and sheets moved about 4,000 metals' tensors at 0 K by a median 0.3%, about one in 100 by over 10%, and the worst by 56%. Our own sum over the triangles stands in for the orbits where the usual sheets failed, where ρλ differs over tenfold between directions, or where the tensors at 0 and 295 K lie very far apart. In PBEsol, VASP with BoltzTraP2 repeated 131 cells of up to 8 atoms within a median 2.5% for equal paths and 5% for equal times, though a tenth were over about 20% off, and the worst 73%. The finer settings moved the mean transverse magnetoresistance at 100 T nm by a median 0.3% of itself and up to 20%, where it's over 0.001%. HSE06's k-mesh is twice as coarse as the others', and neither it nor the phonons' meshes were tested.", "lab_check": "Our Hall coefficients missed their lab check, which was fixed beforehand for equal paths. In 15 nonmagnetic compounds at room temperature, two of them silicides and none an aluminide, the main method's differed from the measured ones by a median 59%, with one sign wrong, and 5 of 14 elements' signs were wrong too. For equal times the compounds' differed by 57%, with no sign wrong. With the phonons' own scattering they differed by 39%, with no sign wrong, in the 14 that gave a value. Most of the measurements are of films or were read off figures, and three doubtful ones were left out. Other studies of three of our worst misses, which we looked for only afterwards, differ from those used by up to tenfold and lie nearer to ours, so these figures may overstate our errors up to twofold.", "series": ["The Hf–Si system: Hall coefficients", "Crystals in Pnma with 4 Si and 4 X in the primitive cell: Hall coefficients"], "with_the_phonons'_scattering": {"method": "The linearised Boltzmann equation was solved at 295 K, at each functional's own 0 K lattice and without spin–orbit coupling, with harmonic phonons and their couplings from density-functional perturbation theory. It leaves out thermal expansion, anharmonicity, defects and all other scattering. The mean free path is ρλ over the resistivity, averaged over three axes.", "by_method": {"r²SCAN": {"Hall_coefficient_1e-10_m3_C": {"field along a": -15.7, "field along b": -28.2, "field along c": -7.16, "mean": -17.0}, "resistivity_uohm_cm": {"along a": 18.4, "along b": 16.9, "along c": 18.3, "mean": 17.8}, "mean_free_path_nm": 17.8, "Hall_mobility_cm2_V_s": 96.0, "cell_lengths_A": [6.868, 3.771, 5.226]}}, "the_resistivity's_lab_check": "This method missed its lab check. At room temperature the main method differed from the measured phonon-limited resistivities of 10 compounds by a factor of 1.6 on average (7 too low). Studies of one compound can differ by 70%. It differed from 16 less certain values, most of which include defects' resistance, by a factor of 1.9 on average (15 too low)."}, "Hall_coefficient_at_295_K_for_assumed_scattering_1e-10_m3_C": {"r²SCAN": {"equal_mean_free_paths": {"field along a": -7.7, "field along b": -21.6, "field along c": -2.15, "mean": -10.5}, "equal_relaxation_times": {"field along a": -14.1, "field along b": -26.0, "field along c": -10.0, "mean": -16.7}}, "PBEsol": {"equal_mean_free_paths": {"field along a": -7.84, "field along b": -20.1, "field along c": -2.74, "mean": -10.2}, "equal_relaxation_times": {"field along a": -14.3, "field along b": -24.0, "field along c": -10.7, "mean": -16.3}}, "LAK": {"equal_mean_free_paths": {"field along a": -9.01, "field along b": -22.1, "field along c": -3.67, "mean": -11.6}, "equal_relaxation_times": {"field along a": -15.1, "field along b": -26.1, "field along c": -11.1, "mean": -17.5}}, "HSE06": {"equal_mean_free_paths": {"field along a": -7.42, "field along b": -23.7, "field along c": -3.64, "mean": -11.6}, "equal_relaxation_times": {"field along a": -14.6, "field along b": -28.1, "field along c": -11.0, "mean": -17.9}}, "r²SCAN with spin–orbit coupling": {"equal_mean_free_paths": {"field along a": -22.9, "field along b": -27.1, "field along c": -2.36, "mean": -17.5}, "equal_relaxation_times": {"field along a": -34.9, "field along b": -39.6, "field along c": -11.0, "mean": -28.5}}}, "its_mean_for_equal_paths": {"sign": "All 5 methods with a value have it negative, though they share that assumption.", "range_across_methods_1e-10_m3_C": 7.3, "as_percent_of_their_mean_size": 59.0}, "from_that_mean": {"r²SCAN": {"sign": "as of electrons", "Hall_density_1e22_per_cm3": 0.594, "Hall_density_per_atom": 0.101, "Hall_mobility_for_each_nm_of_path_cm2_V_s": 3.32}, "PBEsol": {"sign": "as of electrons", "Hall_density_1e22_per_cm3": 0.61, "Hall_density_per_atom": 0.103, "Hall_mobility_for_each_nm_of_path_cm2_V_s": 3.34}, "LAK": {"sign": "as of electrons", "Hall_density_1e22_per_cm3": 0.538, "Hall_density_per_atom": 0.0911, "Hall_mobility_for_each_nm_of_path_cm2_V_s": 3.62}, "HSE06": {"sign": "as of electrons", "Hall_density_1e22_per_cm3": 0.539, "Hall_density_per_atom": 0.0912, "Hall_mobility_for_each_nm_of_path_cm2_V_s": 3.5}, "r²SCAN with spin–orbit coupling": {"sign": "as of electrons", "Hall_density_1e22_per_cm3": 0.357, "Hall_density_per_atom": 0.0605, "Hall_mobility_for_each_nm_of_path_cm2_V_s": 4.34}}, "by_band_in_r²SCAN_for_equal_paths": {"about": "The bands near the Fermi level, upwards in energy, but for those with next to no part. Two that a screw axis sticks together on a face of the zone count as one.", "bands": [{"percent_of_the_conductivity": 40.8, "part_of_the_mean_Hall_coefficient_1e-10_m3_C": 15.0}, {"percent_of_the_conductivity": 59.2, "part_of_the_mean_Hall_coefficient_1e-10_m3_C": -25.5}]}, "magnetoresistance": {"about": "The rise of the resistivity in a field, in % and to no finer than 0.001, for equal paths. It depends only on the field times the path. A mean is over fields and currents along x, y and z. These values have no lab check.", "transverse_mean": {"r²SCAN": {"100 T nm": 4.4, "1000 T nm": 130.0}, "PBEsol": {"100 T nm": 4.2, "1000 T nm": 130.0}, "LAK": {"100 T nm": 4.5, "1000 T nm": 140.0}, "HSE06": {"100 T nm": 4.6, "1000 T nm": 140.0}, "r²SCAN with spin–orbit coupling": {"100 T nm": 4.1, "1000 T nm": 140.0}}, "longitudinal_mean": {"r²SCAN": {"100 T nm": 1.9, "1000 T nm": 36.0}, "PBEsol": {"100 T nm": 1.8, "1000 T nm": 35.0}, "LAK": {"100 T nm": 2.0, "1000 T nm": 37.0}, "HSE06": {"100 T nm": 2.1, "1000 T nm": 39.0}, "r²SCAN with spin–orbit coupling": {"100 T nm": 1.3, "1000 T nm": 29.0}}, "in_r²SCAN_at_100_T_nm": {"field along x": {"current along x": 2.2, "current along y": 3.3, "current along z": 5.3}, "field along y": {"current along x": 3.1, "current along y": 1.8, "current along z": 5.0}, "field along z": {"current along x": 4.8, "current along y": 4.8, "current along z": 1.8}}}, "Fermi_surface": {"r²SCAN": {"rho_lambda_1e-16_ohm_m2": {"along a": 32.4, "along b": 29.1, "along c": 33.8, "mean": 31.6}, "mean_speed_1e5_m_s": 5.7, "ballistic_conductance_1e15_S_m2": {"(001)": 0.221, "(100)": 0.235, "(010)": 0.251, "(110)": 0.244, "(101)": 0.23, "(011)": 0.246, "(111)": 0.242}}, "PBEsol": {"rho_lambda_1e-16_ohm_m2": {"along a": 31.3, "along b": 28.8, "along c": 32.0, "mean": 30.6}, "mean_speed_1e5_m_s": 5.35, "ballistic_conductance_1e15_S_m2": {"(001)": 0.231, "(100)": 0.242, "(010)": 0.256, "(110)": 0.249, "(101)": 0.241, "(011)": 0.252, "(111)": 0.248}}, "LAK": {"rho_lambda_1e-16_ohm_m2": {"along a": 32.8, "along b": 28.9, "along c": 35.0, "mean": 32.0}, "mean_speed_1e5_m_s": 5.86, "ballistic_conductance_1e15_S_m2": {"(001)": 0.215, "(100)": 0.232, "(010)": 0.251, "(110)": 0.243, "(101)": 0.225, "(011)": 0.244, "(111)": 0.24}}, "HSE06": {"rho_lambda_1e-16_ohm_m2": {"along a": 34.0, "along b": 30.3, "along c": 35.3, "mean": 33.1}, "mean_speed_1e5_m_s": 6.51, "ballistic_conductance_1e15_S_m2": {"(001)": 0.211, "(100)": 0.224, "(010)": 0.24, "(110)": 0.233, "(101)": 0.22, "(011)": 0.235, "(111)": 0.232}}, "r²SCAN with spin–orbit coupling": {"rho_lambda_1e-16_ohm_m2": {"along a": 39.7, "along b": 35.2, "along c": 47.7, "mean": 40.2}, "mean_speed_1e5_m_s": 4.93, "ballistic_conductance_1e15_S_m2": {"(001)": 0.162, "(100)": 0.188, "(010)": 0.203, "(110)": 0.197, "(101)": 0.175, "(011)": 0.194, "(111)": 0.192}}}, "at_0_K": {"Hall_coefficient_1e-10_m3_C": {"r²SCAN": {"equal_mean_free_paths": {"field along a": -7.05, "field along b": -21.6, "field along c": -2.08, "mean": -10.2}, "equal_relaxation_times": {"field along a": -14.1, "field along b": -26.5, "field along c": -10.4, "mean": -17.0}}, "r²SCAN with spin–orbit coupling": {"equal_mean_free_paths": {"field along a": -23.5, "field along b": -26.5, "field along c": -4.11, "mean": -18.0}, "equal_relaxation_times": {"field along a": -38.3, "field along b": -42.0, "field along c": -13.3, "mean": -31.2}}}, "largest_change_of_a_component_with_finer_meshes_and_sheets_in_r²SCAN": {"equal_mean_free_paths": {"1e-10_m3_C": 0.02, "percent_of_the_largest_component": 0.1}, "equal_relaxation_times": {"1e-10_m3_C": 0.032, "percent_of_the_largest_component": 0.1}}}, "copper_calculated_likewise": {"Hall_coefficient_at_295_K_1e-10_m3_C": {"with_the_phonons'_scattering": {"r²SCAN": -0.399, "PBEsol": -0.389, "RPBE": -0.477}, "equal_mean_free_paths": {"r²SCAN": -0.357, "PBEsol": -0.358, "LAK": -0.35, "HSE06": -0.375}, "equal_relaxation_times": {"r²SCAN": -0.452, "PBEsol": -0.453, "LAK": -0.444, "HSE06": -0.472}}, "transverse_magnetoresistance_at_100_T_nm_percent": {"r²SCAN": 0.027, "PBEsol": 0.027, "LAK": 0.027, "HSE06": 0.028}}, "structure_in_r²SCAN": {"conventional_cell": {"lengths_A": [6.8676, 3.7711, 5.2262], "angles_deg": [90.0, 90.0, 90.0]}, "primitive_vectors_A": [[6.8676, 0.0, 0.0], [0.0, 3.7711, 0.0], [0.0, 0.0, 5.2262]], "fractional_sites": [["Hf", 0.6755, 0.25, 0.3742], ["Hf", 0.3245, 0.75, 0.6258], ["Hf", 0.8245, 0.75, 0.8742], ["Hf", 0.1755, 0.25, 0.1258], ["Si", 0.543, 0.25, 0.8608], ["Si", 0.457, 0.75, 0.1392], ["Si", 0.957, 0.75, 0.3608], ["Si", 0.043, 0.25, 0.6392]]}, "run_times": ["r²SCAN relaxation of the crystal, with a search for lower electronic states, in our DFT code (8 atoms): 134 s on 16 vCPUs (AMD EPYC).", "r²SCAN Fermi sheets at 295 K, with their orbits in a magnetic field, in our DFT code (8 atoms): 141 s on 16 vCPUs (AMD EPYC).", "r²SCAN Fermi sheets at 0 K, with their orbits in a magnetic field, in our DFT code, 2 runs (8 atoms): 53 to 54 s each on 16 vCPUs (AMD EPYC, Intel Xeon).", "PBEsol Fermi sheets at 295 K, with their orbits in a magnetic field, in our DFT code (8 atoms): 131 s on 16 vCPUs (AMD EPYC).", "LAK Fermi sheets at 295 K, with their orbits in a magnetic field, in our DFT code (8 atoms): 153 s on 16 vCPUs (Intel Xeon).", "HSE06 Fermi sheets at 295 K, with their orbits in a magnetic field, in our DFT code (8 atoms): 427 s on 16 vCPUs (Intel Xeon).", "r²SCAN with spin–orbit coupling Fermi sheets at 295 K, with their orbits in a magnetic field, in our DFT code (8 atoms): 174 s on 16 vCPUs (AMD EPYC).", "r²SCAN with spin–orbit coupling Fermi sheets at 0 K, with their orbits in a magnetic field, in our DFT code (8 atoms): 115 s on 16 vCPUs (Intel Xeon).", "r²SCAN phonons and their Hall coefficient, in our DFT code (8 atoms): 11,328 s on 32 vCPUs (Intel Xeon)."]}